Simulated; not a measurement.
{"formula": "La5GaSe8", "space_group": "I-4", "property": "relaxed structure and formation energy", "method": {"name": "r²SCAN+rVV10", "program": "dft", "known_error": "On compounds with a large volume per atom in our tests, it missed measured formation enthalpies by 0.06 eV per atom and volumes by 1.7% on average. Its competing phases and elements may have used one too. Put on one zero, their energies agreed within 0.13 meV per atom in nine of ten, but about one magnetic run in fifty ended in another state."}, "notes": ["A learned potential took the relaxation's first steps, and DFT finished it. No distortion of lower symmetry was looked for, except any that an order of spins or orbitals brings, so the crystal may be unstable against one.", "The hull is built from a list of measured and predicted phases of these elements, in the same method. Most of those were relaxed by a learned potential and then loosely by DFT, which in a few left the potential's cell as it was.", "A label such as La1 counts that element's sites, in the structure's order.", "The formation energy is relative to double hcp La, α-Ga and trigonal Se.", "Our list of phases has no other structure of this formula, so none was compared.", "The gap in r²SCAN+rVV10 is typically 20 to 30% too narrow, by our tests."], "structure": {"cell": {"a": 9.078, "c": 9.039}, "sites": [["La", "2a", 0, 0, 0], ["La", "8g", 0.1309, 0.2482, 0.6206], ["Ga", "2c", 0, 0.5, 0.25], ["Se", "8g", 0.0747, 0.1718, 0.2983], ["Se", "8g", 0.0754, 0.321, 0.9409]], "relaxed_in": "r²SCAN+rVV10", "before_relaxation": {"source": "a calculated one from the Alexandria database", "space_group": "I-4", "cell": {"a": 9.127, "c": 9.071}, "sites": [["La", "2a", 0, 0, 0], ["La", "8g", 0.1312, 0.2483, 0.6205], ["Ga", "2c", 0, 0.5, 0.25], ["Se", "8g", 0.0751, 0.1704, 0.2982], ["Se", "8g", 0.0758, 0.3211, 0.9411]]}}, "values": {"formation_energy_eV_per_atom": -2.115, "energy_above_hull_meV_per_atom": 37, "cohesive_energy_eV_per_atom": 5.39, "band_gap_eV": 1.34, "gap_is_direct": false, "least_direct_gap_eV": 1.73, "density_g_per_cm3": 6.22, "volume_Å3_per_atom": 26.61, "magnetic_order": "none", "dimensions_of_bonding": 3, "is_polar": false, "nearest_neighbours_Å": {"La–Se": 3.01, "Ga–Se": 3.09}, "neighbours": {"La1": "8 Se (4 at 3.04 and 4 at 3.19 Å)", "La2": "8 Se at 3.01 to 3.28 Å", "Ga": "8 Se (4 at 3.09 and 4 at 3.30 Å)", "Se1": "5 La at 3.04 to 3.25 Å and 1 Ga at 3.09 Å", "Se2": "5 La at 3.01 to 3.28 Å and 1 Ga at 3.30 Å"}, "lowest_mixture_of_other_formulas": [{"formula": "La2Se3", "space_group": "Pnma", "share_of_atoms": 0.893, "formation_energy_eV_per_atom": -2.356, "structure_is_by_analogy": true}, {"formula": "GaSe", "space_group": "R3m", "share_of_atoms": 0.071, "formation_energy_eV_per_atom": -0.676, "structure_is_from": "the Materials Project"}, {"formula": "Ga", "share_of_atoms": 0.036}], "energy_above_that_mixture_meV_per_atom": 37}, "notes_on_the_results": {"notes": ["Through its 8 Se, La1 shares faces with 8 La, edges with 4 Ga, and corners with 8 La. Through its 8 Se, La2 shares faces with 6 La and 2 Ga, edges with 4 La, and corners with 6 La and 2 Ga. Through its 8 Se, Ga shares faces with 8 La, edges with 4 La, and corners with 8 La.", "The relaxed crystal is itself among the listed phases, one built by analogy with a form of TlLa₅Se₈.", "No moments survive from a start with parallel spins.", "The band gap is indirect, from the zone-boundary point k = (0.5, 0.5, 0) to Γ. The least direct gap lies at the zone-boundary point k = (0.5, 0.5, 0). Here k is in the reciprocal axes of the conventional cell."]}, "run_times": {"relaxation_and_ground_state": ["The learned potential PET-MAD, first guess at the structure, which DFT may not use (14 atoms): 11 s on 4 vCPUs (AMD EPYC).", "r²SCAN+rVV10 single point (14 atoms, 3×3×3 k-mesh, spin-polarised): 27 s on 4 vCPUs (AMD EPYC).", "r²SCAN+rVV10 relaxation, 2 runs (14 atoms): 11 s (96 k-points, 2 steps) and 12 s (3×3×3 k-mesh, 6 steps) on 16 vCPUs (AMD EPYC).", "r²SCAN+rVV10 single point with band energies (14 atoms, 3×3×3 k-mesh, bands at 44 k-points): 29 s on 16 vCPUs (AMD EPYC).", "r²SCAN+rVV10 single point with band energies, 2 runs (14 atoms, 3×3×3 k-mesh): 21 s (bands at 8 k-points) and 21 s (bands at 15 k-points) on 4 vCPUs (AMD EPYC).", "Together these used 19 vCPU-minutes."]}}